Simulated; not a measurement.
{"formula": "Y10C3Bi4", "space_group": "I4/mmm", "property": "plasma frequency and Fermi velocity", "method": {"name": "r²SCAN+rVV10", "program": "The DFT code and BoltzTraP2 26.3.1", "known_error": "In our tests on 28 metals, its plasma frequencies missed the measured ones by 13% in the median and were mostly too high, most of all in the magnets Fe and FeSn, at 1.7 and 2.6 times the measured."}, "notes": ["BoltzTraP2 interpolated the bands from 872 irreducible k-points. The sums over the Fermi surface are at 300 K, without spin–orbit coupling. The plasma frequency is Drude's, unscreened. All electrons are taken to have one mean free path λ, which isn't calculated. Correlations that make electrons heavier are left out."], "values": {"plasma_frequency_eV": 3.24, "rms_fermi_velocity_1e5_m_per_s": 4.07, "resistivity_times_mean_free_path_1e-16_ohm_m2": 19.8, "lowest_plasma_frequency_eV": 1.81, "highest_plasma_frequency_eV": 3.76, "resistivity_times_mean_free_path_along_best_axis_1e-16_ohm_m2": 14.8, "resistivity_times_mean_free_path_along_worst_axis_1e-16_ohm_m2": 59.8}, "structure": {"cell": {"a": 4.867, "c": 35.378}, "sites": [["Y", "4c", 0, 0.5, 0], ["Y", "4e", 0, 0, 0.069], ["Y", "4e", 0, 0, 0.2076], ["Y", "8g", 0, 0.5, 0.1369], ["C", "2a", 0, 0, 0], ["C", "4e", 0, 0, 0.14], ["Bi", "4e", 0, 0, 0.2984], ["Bi", "4e", 0, 0, 0.4313]], "relaxed_in": "r²SCAN+rVV10", "starting_structure": "a calculated one from the Alexandria database"}, "ground_state": {"method": "r²SCAN+rVV10", "program": "dft", "energy_above_hull_meV_per_atom": 11, "magnetic_order": "none"}, "notes_on_the_results": {"notes": ["The plasma frequency is 3.76 eV in the ab plane and 1.81 along c, with a root mean square of 3.24. On their own k-mesh, these sums have 0.60 states per eV and atom at the Fermi level.", "The resistivity times λ is 14.8 × 10⁻¹⁶ Ω m² in the ab plane and 59.8 along c, with a harmonic mean of 19.8."]}, "run_times": {"this_property": ["r²SCAN+rVV10 single point with band energies, 9 runs (17 atoms, 128 k-points): from 13 s (bands at 30 k-points) to 67 s (bands at 320 k-points) on 16 vCPUs (AMD EPYC), summing to 6.3 min.", "BoltzTraP2, band interpolation and Boltzmann transport, 5 runs (17 atoms, 13 bands): from 3 s (30 irreducible k-points) to 7 s (872 irreducible k-points) on 4 vCPUs (Intel Xeon), summing to 21 s.", "Together these used 1.7 vCPU-hours."]}}